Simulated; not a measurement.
{"material": "amorphous Ge₄₅Sb₁₈Te₃₇", "nominal_atomic_percent": {"Ge": 45.0, "Sb": 18.0, "Te": 37.0}, "how_its_cells_were_made": "A learned potential (a NEP) cooled 6 melts of about 100 atoms (starting temperature 1200 K) at 0.7 K/ps, under 0.3 GPa, and another, PET-MAD, annealed them. VASP, in r²SCAN+rVV10 without spin, then relaxed each glass's atoms and volume at 0 K. The melts were cooled under a load, which was chosen to bring six trial glasses near their measured densities. So fast a quench leaves more disorder than a real glass has, and the composition may really crystallise or unmix.", "cell": "Number 3 of 6. One cell's values scatter about the glass's.", "atoms_in_the_cell": {"Ge": 45, "Sb": 18, "Te": 37}, "structure": {"method": "A learned potential's quench, last relaxed in r²SCAN+rVV10 by our DFT code.", "cubic_cell_side_angstrom": 14.404, "positions_angstrom": {"Ge": [[7.39, 8.46, 5.39], [1.19, 8.21, 5.74], [9.6, 13.73, 1.42], [12.41, 3.76, 9.68], [6.75, 2.53, 8.17], [5.3, 10.94, 9.54], [2.32, 13.09, 10.75], [8.84, 6.11, 12.74], [5.33, 14.26, 4.29], [0.52, 1.3, 13.41], [14.03, 6.98, 11.26], [3.12, 6.04, 9.52], [9.03, 12.63, 5.49], [10.09, 12.93, 11.68], [3.91, 6.38, 13.87], [5.15, 4.52, 0.55], [3.96, 9.17, 10.84], [12.74, 6.03, 5.72], [4.95, 11.73, 4.18], [5.18, 11.03, 6.68], [3.89, 5.57, 4.35], [5.41, 5.44, 6.53], [8.98, 5.66, 7.36], [11.25, 10.83, 11.29], [0.86, 11.55, 11.98], [1.57, 5.36, 13.88], [9.94, 1.93, 12.44], [7.7, 10.75, 6.49], [14.1, 10.72, 5.34], [9.41, 9.6, 10.23], [10.91, 13.35, 7.07], [8.4, 13.4, 9.89], [12.71, 7.76, 7.77], [7.22, 7.72, 2.48], [12.24, 0.19, 5.31], [0.73, 3.53, 3.84], [3.11, 0.2, 7.74], [2.66, 8.78, 2.16], [11.19, 9.01, 4.04], [4.77, 12.84, 11.13], [10.11, 2.92, 10.22], [14.29, 8.68, 9.48], [2.83, 13.48, 0.66], [7.81, 11.11, 8.97], [13.52, 10.9, 10.3]], "Sb": [[7.79, 0.54, 4.98], [13.62, 12.55, 8.17], [6.33, 0.57, 10.68], [11.98, 0.23, 12.26], [11.67, 5.74, 11.57], [3.51, 2.57, 1.54], [8.4, 12.59, 13.68], [8.13, 1.46, 2.25], [9.24, 9.65, 0.23], [10.63, 3.28, 0.26], [2.06, 14.4, 5.2], [2.54, 9.77, 13.11], [7.55, 0.99, 13.23], [2.46, 8.57, 8.64], [11.88, 0.86, 1.35], [9.86, 11.7, 3.16], [11.0, 2.11, 3.83], [12.94, 0.7, 9.54]], "Te": [[13.96, 8.62, 3.46], [2.64, 11.54, 2.79], [12.89, 12.62, 3.65], [9.63, 6.92, 4.75], [12.65, 4.35, 3.25], [7.99, 4.38, 9.75], [10.45, 7.4, 9.25], [4.98, 6.72, 11.39], [14.34, 1.57, 6.2], [11.82, 9.89, 13.63], [6.89, 11.34, 2.45], [5.46, 0.4, 1.64], [6.24, 5.22, 2.84], [5.07, 8.43, 0.73], [3.9, 2.1, 4.88], [6.63, 7.48, 7.84], [7.45, 3.79, 5.87], [0.27, 12.88, 14.15], [3.21, 1.75, 13.21], [7.86, 8.8, 12.24], [0.62, 1.36, 2.02], [6.9, 4.06, 13.13], [1.1, 4.89, 10.66], [3.77, 8.27, 4.63], [2.11, 12.07, 8.32], [5.55, 13.58, 7.4], [9.45, 6.74, 0.89], [11.73, 9.97, 6.54], [0.99, 5.55, 6.28], [11.47, 4.07, 7.14], [0.24, 7.69, 13.72], [4.14, 3.85, 8.33], [13.07, 4.04, 13.53], [9.39, 0.95, 8.34], [4.59, 11.9, 13.56], [1.82, 5.6, 2.22], [1.19, 1.09, 10.51]]}}, "density": {"method": "The volume that VASP's r²SCAN+rVV10 gave after the learned potential's quench.", "known_error": "It was about 4% under the measured density in 32 chalcogenide glasses and films.", "g_per_cm3": 5.66}, "thermal_conductivity": {"method": "Calculated by the harmonic theory of Allen and Feldman, in r²SCAN+rVV10 without spin, by our plane-wave PAW DFT code. That relaxed the cell's atoms again at its volume, to 0.003 eV/Å, and found its force constants by perturbation theory, at 300 eV and Γ. They were interpolated to 4×4×4 wavevectors. The long-ranged forces of the Born charges are left out in this cell, where the filled and empty levels at that k-point, which may be a defect's, lie within 0.5 eV, and the levels there are smeared by 0.05 eV. A mode's diffusivity sums its couplings to the others by the heat flux, and we gave that sum's delta function a Gaussian's standard deviation of 0.34 meV, which is four spacings of the lower half of the modes. The modes have Bose–Einstein statistics, and the structure is frozen at every temperature. Anharmonicity, the long free paths of sound waves, any electrons' heat and a film's interfaces are left out.", "known_error": "It usually reads low, and it failed its check on changes. For about 35 chalcogenide glasses and films at room temperature, it gave a median of about 0.75 of the measured value, and 0.6 to 1.15 for eight in ten. Most bulk selenides read about 0.7, as did Ge₂Sb₂Te₅, the best-measured film, while one laboratory's films and two Te-rich glasses mostly read high. It followed the changes among bulk Ge–Ga–Se glasses, but among like tellurides it did worse than assuming none. Other temperatures are unchecked, and many such glasses soften or crystallise below 600 K.", "cautions": ["Some of these results are doubtful; see the notes after them."], "at_300_k_w_per_m_k": 0.179, "along_x_y_and_z_at_300_k_w_per_m_k": [0.179, 0.188, 0.17], "by_temperature_w_per_m_k": {"100 K": 0.166, "150 K": 0.174, "200 K": 0.177, "250 K": 0.179, "300 K": 0.179, "400 K": 0.18, "500 K": 0.181, "600 K": 0.181}, "notes_on_the_results": {"cautions": ["In this cell, some interpolated modes away from Γ are imaginary, and are left out."]}}, "run_times": ["r²SCAN+rVV10 relaxation, perturbation theory and Allen–Feldman sums in our DFT code (100 atoms): 897 s on 16 vCPUs (AMD EPYC)."]}